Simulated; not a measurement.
{"formula": "CuMg14VO16", "space_group": "Pmmm", "property": "magnetic ground state among collinear orders", "method": {"name": "r²SCAN+U (U = 1 eV on V)", "program": "dft", "known_error": "On oxides and halides with a U in our tests, it told rightly whether a magnet has a net moment or is an antiferromagnet in 158 of 184, missed measured ordered moments by 0.3 μB on average, and gave an order to 10 of 11 that really have none. Its competing phases and elements may have used any of our builds. Put on one zero, their energies agreed within 0.13 meV per atom in nine of ten, but about one magnetic run in fifty ended in another state."}, "notes": ["The moments are spins alone, and a site's is that within a sphere whose radius is about 0.4 of its atom's shortest bond.", "A label such as O1 counts that element's sites, in the structure's order.", "The polarisation is averaged over about 0.1 eV.", "r²SCAN binds monovalent Cu in oxides too weakly against divalent Cu and the metal, by about 0.1 eV for each Cu atom in our test against measurement. So it makes Cu₂O unstable against CuO and Cu, though the real one is stable.", "With a U, an order of the d orbitals can distort a crystal far more than it really does."], "caution": "Some of these results are doubtful; see the notes after them.", "values": {"magnetic_order": "ferrimagnetic", "kind_of_order_is_decided_in_this_method": false, "net_moment_μB_per_formula_unit": 2.0, "magnetisation_T": 0.078, "site_moments_μB": {"Cu": -0.4, "V": 1.93, "O1": -0.08}, "spin_polarisation_at_fermi_level_percent": 100, "whole_band_gap_of_the_insulating_spin_eV": 3.28, "list_of_orders": [{"order": "the ground state's order (spins opposed in none of the Cu–Cu pairs at 4.18 Å, none of the V–V pairs at 4.18 Å and all of the Cu–V pairs at 5.99 Å)", "energy_meV_per_magnetic_atom": -0.7}, {"order": "spins opposed in none of the Cu–Cu pairs at 4.18 Å, none of the V–V pairs at 4.18 Å and half of the Cu–V pairs at 5.99 Å", "energy_meV_per_magnetic_atom": -0.4}, {"order": "parallel spins", "energy_meV_per_magnetic_atom": 0}, {"order": "spins opposed in all of the Cu–Cu pairs at 4.18 Å, all of the V–V pairs at 4.18 Å and half of the Cu–V pairs at 5.99 Å (0.2 μB on Cu)", "energy_meV_per_magnetic_atom": 79}]}, "structure": {"cell": {"a": 4.184, "b": 8.449, "c": 8.48}, "sites": [["Cu", "1a", 0, 0, 0], ["Mg", "1c", 0, 0, 0.5], ["Mg", "1e", 0, 0.5, 0], ["Mg", "2o", 0.5, 0.248, 0], ["Mg", "2p", 0.5, 0.246, 0.5], ["Mg", "2s", 0.5, 0, 0.2481], ["Mg", "2t", 0.5, 0.5, 0.2461], ["Mg", "4u", 0, 0.2467, 0.2463], ["V", "1g", 0, 0.5, 0.5], ["O", "1b", 0.5, 0, 0], ["O", "1d", 0.5, 0, 0.5], ["O", "1f", 0.5, 0.5, 0], ["O", "1h", 0.5, 0.5, 0.5], ["O", "2m", 0, 0.2589, 0], ["O", "2n", 0, 0.2531, 0.5], ["O", "2q", 0, 0, 0.2612], ["O", "2r", 0, 0.5, 0.2504], ["O", "4v", 0.5, 0.2503, 0.2506]], "relaxed_in": "r²SCAN+U (U = 1 eV on V)", "starting_structure": "a calculated one from the Materials Project"}, "ground_state": {"method": "r²SCAN+U", "program": "dft", "energy_above_hull_meV_per_atom": 61}, "notes_on_the_results": {"notes": ["By their coarse meshes of k-points, the list's energies can be several meV off.", "The crystal's structure is within 0.1 Å of space group P4/mmm.", "The crystal's relaxation began in space group P4/mmm with 32 atoms in the primitive cell, and didn't keep that symmetry.", "The magnetic order is undecided, since the lowest states are too close to rank with confidence. One of them has opposed spins and no net moment, and the values are for another. Spins are parallel out to 4.18 Å, and opposed in all of the Cu–V pairs at 5.99 Å and in all at 7.30 Å. The pairs that O bridges at over 140° are Cu–O–Cu at 4.18 Å (180°), all parallel; and V–O–V at 4.18 Å (180°), all parallel.", "This is the lowest state found from ten collinear starts. The list's distances and energies, per Cu or V atom, are from rougher runs with fewer k-points, on the structure relaxed from parallel spins. With the two compared states relaxed and with the full k-points, this state lies 0.9 meV per Cu or V atom below parallel spins. The list leaves out further states, from +10.2 up.", "The electrons with a U may settle in several states, and this is the lowest that a search found in this cell. The orbitals with a U have less symmetry than the starting structure, and the atoms were free to follow.", "The ground state's Fermi level lies about 0.6 eV below a gap of about 1.8 eV, with 1 hole between them for every 32 atoms. It is a half-metal, with its gap in the minority spin.", "The crystal comes out as a metal with its U, which suits insulators: a U favours moments, and an order of charges or orbitals that would open a gap can be missed."]}}